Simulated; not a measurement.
{"formula": "La3Ga3Al2SnO14", "space_group": "P321", "property": "orbital make-up of the electronic states", "method": {"name": "r²SCAN, with Löwdin's projections of the states", "program": "our DFT code", "known_error": "In our tests on 61 crystals, our DFT code and VASP agreed within 0.05 eV on a centre and 1 point on a share nine times in ten, but another choice of orbitals often changes a share by 10 to 60% of itself, and typically moves a centre by 0.1 eV, or by 0.3 for an early metal's d and 0.7 for a metal's p."}, "notes": ["Our DFT code projects the states on free atoms' orbitals, made orthogonal by Löwdin's method, and our own script averages over energy, so counts and shares are approximate.", "A shell's centre is the mean energy of the middle 80% of its filled states, over all its element's atoms, and its marks are the means around their 10% and 90% points. Its count includes its share of the bonds, so a formally empty shell has one too.", "What a shell has below the lowest energy that is counted, as in the 2s bands of N, O and F, is left out, so its count can be short.", "Energies are from the valence-band top, and states are counted down to −12 eV, or −17 for Ga 4s and Sn 5s. A shell may have gaps between its marks, so its centre is a mean and needn't be a level. Weight in a distant band can pull a mark far out, and the centre too.", "The shares of the highest filled and the lowest empty state are means over any states that are degenerate with them. Those within 0.3 eV can differ, since a flatter band nearby can outweigh that state.", "The d shell of La is wide enough to take in part of the neighbours' states, so its weight in the filled states can be too high.", "The f shell of La is empty in the free atom, so its count is mixed in from other states, and its weight in the filled states depends much on the projection.", "r²SCAN puts the empty f levels of La too low, so their share of the lowest empty states can be too high.", "These states are calculated without spin–orbit coupling, which would split Sn 5p.", "The remaining notes are on the crystal's structure and ground state.", "The gap in r²SCAN is typically 20 to 30% too narrow, by our tests."], "caution": "Some of these results are doubtful; see the notes after them.", "values": {"filled_shells": {"La 5d": {"electrons_per_atom": 1.1, "centre_eV": -2.07, "lower_mark_eV": -4.1, "upper_mark_eV": -0.7}, "La 4f": {"electrons_per_atom": 0.2, "centre_eV": -1.32, "lower_mark_eV": -3.5, "upper_mark_eV": -0.3}, "Ga 4s": {"electrons_per_atom": 0.5, "centre_eV": -5.14, "lower_mark_eV": -8.7, "upper_mark_eV": -3.5}, "Ga 4p": {"electrons_per_atom": 0.8, "centre_eV": -2.96, "lower_mark_eV": -4.2, "upper_mark_eV": -1.5}, "Al 3p": {"electrons_per_atom": 0.6, "centre_eV": -2.57, "lower_mark_eV": -4.1, "upper_mark_eV": -1.1}, "Sn 5s": {"electrons_per_atom": 0.6, "centre_eV": -5.77, "lower_mark_eV": -6.8, "upper_mark_eV": -3.8}, "Sn 5p": {"electrons_per_atom": 0.9, "centre_eV": -3.17, "lower_mark_eV": -4.4, "upper_mark_eV": -1.6}, "O 2p": {"electrons_per_atom": 5.0, "centre_eV": -1.7, "lower_mark_eV": -4.2, "upper_mark_eV": -0.3}}, "shares_within_0.3_eV_of_the_valence_band_top_percent": {"O 2p": 95, "La 5d": 1, "La 4f": 1, "the rest": 3}, "shares_within_0.3_eV_of_the_conduction_band_bottom_percent": {"O 2p": 13, "Sn 5s": 12, "La 5d": 8, "Ga 4s": 7, "La 4f": 3, "Ga 4p": 1, "Al 3p": 1, "the rest": 55}, "shares_of_the_highest_filled_state_percent": {"O 2p": 96, "La 4f": 1, "La 5d": 1, "the rest": 2}, "shares_of_the_lowest_empty_state_percent": {"Sn 5s": 11, "O 2p": 10, "Ga 4s": 8, "La 5d": 7, "La 4f": 2, "the rest": 62}}, "structure": {"cell": {"a": 8.248, "c": 5.129}, "sites": [["La", "3e", 0.4299, 0, 0], ["Ga", "3f", 0.7525, 0, 0.5], ["Al", "2d", "1/3", "2/3", 0.4638], ["Sn", "1a", 0, 0, 0], ["O", "2d", "1/3", "2/3", 0.8024], ["O", "6g", 0.0857, 0.2286, 0.7603], ["O", "6g", 0.1529, 0.6877, 0.3126]], "relaxed_in": "r²SCAN", "starting_structure": "a calculated one from the Materials Project"}, "ground_state": {"method": "r²SCAN", "program": "our DFT code", "energy_above_hull_meV_per_atom": 17, "magnetic_order": "none"}, "notes_on_the_results": {"notes": ["The rest of the states lies in shells that aren't named, such as most elements' outer s, or in no orbital, as between the atoms. At the conduction-band bottom it is so large that the named shells are a poor description. Most metals' empty p shells aren't projected on, so their neighbours' counts and shares take in part of that weight."]}, "run_times": {"this_property": ["Our DFT code, r²SCAN single point with density of states (23 atoms, 80 k-points, 704-point k-mesh for the density of states): 42 s on 16 vCPUs (AMD EPYC)."]}}